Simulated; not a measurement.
{"formula": "SrHgZn2F8", "space_group": "I-4", "property": "spin–orbit splittings at the band edges", "method": {"name": "r²SCAN with spin–orbit coupling", "program": "dft", "known_error": "In our tests on 11 semiconductors with no atom heavier than tellurium, r²SCAN's split-off energies were typically 5% under the measured ones (in Carrier and Wei, arXiv:cond-mat/0403409), while its gaps are usually too narrow, and its spin splittings have had only one test against measurement (Sakano et al., arXiv:1205.3005)."}, "notes": ["The bands, and so the gap, were made self-consistent with spin–orbit coupling, with no atom moved.", "Coordinates of k are in the reciprocal axes of the conventional cell.", "The remaining notes are on the crystal's structure and ground state.", "The gap of a halide in r²SCAN is typically 25 to 35% too narrow, by our tests.", "With spin–orbit coupling a gap in r²SCAN is usually too narrow, so it needn't be nearer the real one than the gap without."], "values": {"r²SCAN_gap_without_the_coupling_eV": 3.6, "r²SCAN_gap_with_the_coupling_eV": 3.44, "valence_top_at": "near k = (0.06, 0.36, 0.01)", "conduction_bottom_at": "Γ", "valence_spin_splitting_meV": 140, "conduction_spin_splitting_meV": 0, "conduction_spin_splitting_coefficient_α_eV_Å": "under 0.05"}, "structure": {"cell": {"a": 5.381, "c": 11.344}, "sites": [["Sr", "2a", 0, 0, 0], ["Hg", "2c", 0, 0.5, 0.25], ["Zn", "2b", 0, 0, 0.5], ["Zn", "2d", 0, 0.5, 0.75], ["F", "8g", 0.1678, 0.2528, 0.4103], ["F", "8g", 0.1796, 0.7505, 0.8359]], "relaxed_in": "r²SCAN", "starting_structure": "a calculated one from the Alexandria database"}, "ground_state": {"method": "r²SCAN", "program": "dft", "energy_above_hull_meV_per_atom": 27, "magnetic_order": "none"}, "notes_on_the_results": {"notes": ["Without the coupling, neither edge is a threefold level that lies clear of the other bands, so no split-off energy is given.", "Spins at the valence edge: the band's two branches lie 143 meV apart. The edge is a valley away from the k-points at which time reversal makes them meet, so it has no linear coefficient. Of such points the band comes nearest to the edge at the zone-boundary point k = (0.5, 0, 0.5), 89 meV lower, near which its branches part by 2αk, with α of 0.37 eV Å roughly along [3 2 1], 0.11 roughly along [3 −1 −1], and next to nothing at right angles to both.", "Spins at the conduction edge: the band's two branches lie within 1 meV of each other. Near Γ they have no splitting that is linear in k, or one with a coefficient under 0.05 eV Å."]}, "run_times": {"this_property": ["r²SCAN+SOC single point with band energies (12 atoms, 75 k-points, with a search for the band edges over many further k-points): 61 s on 16 vCPUs (Intel Xeon)."]}}